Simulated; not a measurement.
{"formula": "Ag3Au12In", "space_group": "P-6m2", "property": "optical response and colour of a metal", "method": {"name": "r²SCAN", "program": "dft", "known_error": "In our tests on 21 metals, its reflectance near 633 nm missed the measured one by 4 percentage points in the median, but by 19 to 28 in copper, TiN and AuAl₂, and in an earlier test by 38 in VN."}, "notes": ["The spectrum is that of independent particles, without local fields or spin–orbit coupling. The free electrons' damping isn't calculated, but taken as 0.1 eV. The transitions between bands are smeared by 0.1 eV, and their lifetimes, which would smooth peaks and dips, are left out.", "A reflectance is a flat surface's at normal incidence, and the colour is that of its mirror reflection in daylight. They and ε are means over polarisations. The film is free-standing and has that mean ε, and the sunlight is AM1.5G. The sphere is far smaller than the wavelength, and a value for a range is a mean over photon energy.", "r²SCAN puts the filled d bands of Au too high, so any transitions from them begin too low, in a true metal by some tenths of an eV.", "The lowest plasmon is taken as the first energy at which ε₁ rises through zero with an ε₂ under 2, or under 5 if that zero is sharp."], "values": {"unscreened_plasma_energy_of_free_electrons_eV": 6.81, "polarisation_of_plasmon_and_onset": "none, as they are those of the mean ε", "lowest_plasmon_eV": null, "interband_onset_eV": null, "reflectance_percent": {"450 nm": 53, "550 nm": 74, "633 nm": 85, "650 nm": 86}, "permittivity_at_633_nm": {"ε1": -16, "ε2": 5.5}, "interband_ε2": {"0.5 eV": 75, "0.75 eV": 45, "1 eV": 24, "1.25 eV": 17, "1.5 eV": 8.8, "2 eV": 4.7, "3 eV": 6.5, "5 eV": 4.2}, "plasmonic_quality_−ε1/ε2_at_633_nm": 2.8, "colour_CIELAB": {"L*": 89, "a*": 4, "b*": 18, "C*": 19}, "sunlight_absorbed_by_an_opaque_piece_percent": 20, "daylight_through_a_10_nm_film_percent": 49, "width_of_hyperbolic_range_eV": 0.0, "absorption_of_a_small_sphere_in_water_um2_per_um3": {"400 to 700 nm": 30, "700 to 1350 nm": 1.6}, "mean_interband_ε2_from_800_to_2500_nm": 30}, "structure": {"cell": {"a": 5.805, "c": 9.694}, "sites": [["Ag", "1a", 0, 0, 0], ["Ag", "2h", "1/3", "2/3", 0.248], ["Au", "3j", 0.5, 0.5, 0], ["Au", "3k", 0.1667, 0.8333, 0.5], ["Au", "6n", 0.8337, 0.1663, 0.2476], ["In", "1f", "2/3", "1/3", 0.5]], "relaxed_in": "r²SCAN", "starting_structure": "a calculated one, made by putting other elements into a structure from the Materials Project or the Crystallography Open Database and relaxing it with the learned potential PET-OMat"}, "ground_state": {"method": "r²SCAN", "program": "dft", "energy_above_hull_meV_per_atom": 6, "magnetic_order": "none"}, "notes_on_the_results": {"notes": ["The free electrons' plasma energy is 6.81 eV (6.8 across c and 6.9 along c). The mean ε₁ first rises through zero at 5.24 eV, but with an ε₂ of 4.1 that is too damped to count as a plasmon. With such a loss a zero counts only if its width is under a fifth of its energy, and this one's width is 4.80 eV. The mean ε has no plasmon up to 23 eV.", "Up to 8 eV, the mean ε₂ of the transitions between bands has a local peak of 7.1 at 2.8 eV. It is already over 1 at 0.3 eV, the lowest energy that is looked at, so no onset is given.", "At 633 nm, depending on the polarisation, it reflects 87% across c and 82% along c, a contrast of 4 points by the unrounded values.", "The absorption of a small sphere of it in water has no strong, clear peak between 0.5 and 5 eV, but rises to 83 μm² per μm³ by 5 eV. The sphere's plasmon needs ε₁ near −3.5 and a small ε₂.", "From 5.19 eV to 5.47 eV, ε₁ is negative for one polarisation and positive for another. But to count as hyperbolic it has to be larger in size than ε₂ in both, and no such range is 0.05 eV wide. Within that stretch it comes nearest at 5.27 eV, where ε is 0.15 + 4.2i across c and −0.15 + 3.9i along c."]}, "run_times": {"this_property": ["r²SCAN single point with independent-particle optics (16 atoms, 320 k-points, 234 bands, k·p interpolation between the k-points): 5.0 min on 4 vCPUs (Intel Xeon)."]}}